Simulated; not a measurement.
{"formula": "SrFeNpO5", "space_group": "C2/c", "property": "refractive index and optical absorption", "method": {"name": "r²SCAN+U by independent particles, moved to HSE06's gap, without excitons, local fields, phonons or spin–orbit coupling", "program": "dft", "known_error": "We have no test on magnets, and in our tests on 54 other crystals with direct gaps over 1.2 eV, it missed the refractive index measured below the gap by 3% on average."}, "notes": ["In a magnet one shift for all transitions is crude, and those within an ion's own shell, which colour many such crystals, are missing. With Np, spin–orbit coupling could lower the edge by anything from almost nothing to about 1.2 eV, and no value from this spectrum is corrected for that. If p, d or f levels of Np form a band edge, spin–orbit coupling mixes them, which can brighten a weak or forbidden transition, though not one that parity forbids. r²SCAN+U misplaces the f levels of Np, so the transitions from or to them are unreliable.", "Spin–orbit coupling, which is left out, splits a partly filled f shell, and may change the gap and this spectrum markedly.", "The onsets share the error of HSE06's gap. We have no test on such magnets, and in our tests on four magnetic dioxides of actinides HSE06 missed the measured gap by 0.3 eV on average.", "Coordinates of k are in the reciprocal axes of the conventional cell.", "The remaining notes are on the crystal's structure and ground state.", "A partly filled 5f shell has several states in r²SCAN, and a calculation can end in one that is up to 0.1 eV per atom above the lowest, with another gap and another ranking of the magnetic orders.", "The ground state's moments on neptunium are the spins alone, without the orbital moments that spin–orbit coupling brings. The real moments on neptunium, and their order, may be quite different, or they may vanish.", "r²SCAN puts the filled 5f levels of neptunium too high and the empty ones too low, so the real gap may be much wider than r²SCAN's, as it was by 1.5 to 2 eV in our tests of three dioxides.", "With spin–orbit coupling a gap in r²SCAN+U is usually too narrow, so it needn't be nearer the real one than the gap without.", "r²SCAN+U can choose the wrong magnetic order, or give one to a crystal that really has none."], "values": {"refractive_index_at_long_wavelengths": 2.16, "electronic_permittivity": 4.65, "refractive_index_at_589_nm": 2.46, "refractive_index_at_589_nm_by_polarisation": {"at 27° from c": 2.37, "at 49° from a": 2.4, "along b": 2.64}, "birefringence_at_long_wavelengths": 0.12, "birefringence_at_589_nm": 0.266, "abbe_number": null, "onset_of_direct_absorption_at_1_per_μm_eV": 2.05, "onset_above_band_gap_eV": 0.67, "onset_of_direct_absorption_at_10_per_μm_eV": 3.38, "direct_absorption_at_589_nm_per_μm": 6.5, "efficiency_of_an_ideal_solar_cell_0.5_μm_thick_by_direct_absorption_percent": 12.5}, "structure": {"cell": {"a": 6.766, "b": 9.785, "c": 7.976, "beta": 112.91}, "sites": [["Sr", "4e", 0, 0.3242, 0.25], ["Fe", "4e", 0, 0.6834, 0.25], ["Np", "4a", 0, 0, 0], ["O", "4e", 0, 0.0713, 0.25], ["O", "8f", 0.0843, 0.1995, 0.5895], ["O", "8f", 0.1862, 0.459, 0.9165]], "relaxed_in": "r²SCAN+U (U = 2.5 eV on Fe)", "starting_structure": "a calculated one from the Alexandria database"}, "ground_state": {"method": "r²SCAN+U", "program": "dft", "energy_above_hull_meV_per_atom": 101, "magnetic_order": "ferromagnetic"}, "notes_on_the_results": {"notes": ["Every transition is moved up by 0.97 eV, which makes the least direct gap 2.05 eV, as in HSE06. The band gap in HSE06 is 1.38 eV, and without a phonon or the flip of a spin nothing is absorbed between the two.", "The transition across r²SCAN+U's least direct gap, at a point near k = (0.33, 0.41, −0.05), is weak: its Kane energy 2|p|²/m is 0.04 eV, as a mean over polarisations. The first transition at that point whose mean Kane energy is 1 eV or more lies 3.04 eV higher.", "The polarisations' onsets lie close together: their spread, from where one reaches 1 per μm to where all do, is 0.01 eV.", "Up to 9 eV, the mean ε₂, smoothed by 0.1 eV, has peaks of 1.2 at 2.2 eV, 3.7 at 4.8 eV and 3.8 at 7.4 eV.", "Light of 589 nm lies above the direct gap, so the index there is the real part of a complex one, which we haven't tested and which can change fast with the wavelength. The mean index doesn't rise from 656 nm to 486, where it is 2.33 and 2.19, so it has no Abbe number.", "Sunlight (AM1.5G) offers 33.5 mA/cm² above the band gap of 1.38 eV, of which a film 500 nm thick on a mirror, with no reflection at its front, absorbs 12.8 by direct transitions. With only the radiative loss of a perfect absorber with that gap, a film's efficiency would be 12.5%."]}, "run_times": {"this_property": ["HSE06 single point with band energies, 2 runs (16 atoms, 30 k-points, bands at 6 k-points, spin-polarised): 2.5 to 3.7 min each on 16 vCPUs (AMD EPYC).", "PBEsol+U single point, 2 runs (16 atoms, 12 k-points, spin-polarised): 13 to 21 s each on 4 vCPUs (Intel Xeon).", "PBEsol+U search for the lowest filling of the orbitals (16 atoms, 12 k-points, spin-polarised, light settings): 4.5 min on 4 vCPUs (Intel Xeon).", "r²SCAN+U single point with independent-particle optics, 2 runs (16 atoms, 192 k-points, spin-polarised): 72 s (1 k-point for the optics, 66 empty bands) and 21 min (95 empty bands, k·p interpolation between the k-points) on 16 vCPUs (Intel Xeon).", "Together these used 8.1 vCPU-hours."]}}